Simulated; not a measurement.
{"formula": "BaSr11Al4O16F4", "space_group": "P422", "property": "Pockels effect", "method": {"name": "r²SCAN perturbation theory for χ⁽²⁾, the Raman tensors, the Born charges and the vibrations at Γ, in a clamped cell at 0 K and at low optical frequency", "program": "The DFT code, with our own scripts for combining those by Veithen, Gonze and Ghosez's formula", "known_error": "In our tests on ten bulk crystals with gaps over 1.5 eV in r²SCAN, a main entry was typically 16% from the measured one and 0.6 to 1.3 times it, but three or four times off against films of AlN and GaN, and other entries were rougher."}, "notes": ["r is in Voigt's notation, with x, y and z along a, b and c. Symmetry gives the entries that aren't listed, and all change sign in the inverted crystal.", "Each largest value is over all polarisations of the light and directions of the field. The field's sense, which isn't given, is the one that makes r positive, and its parts' signs follow that.", "A field E changes the refractive index n by −n³rE/2.", "The remaining notes are on the crystal's structure and ground state.", "The gap in r²SCAN is typically 20 to 30% too narrow, by our tests."], "values": {"largest_r_pm_per_V": 0.19, "largest_n3r_pm_per_V": 1.1, "largest_n3r_over_the_permittivity_along_the_field_pm_per_V": 0.06, "of_the_largest_r": {"light_polarised": "at θ = 45° from z, at any φ", "field": "at θ = 90° from z and at the light's φ plus 90°", "electrons_part_pm_per_V": 0.0, "ions_part_pm_per_V": 0.19, "clamped_permittivity_along_the_field": 17.4, "vibrations_that_give_most": [{"frequency_cm-1": 185, "part_pm_per_V": 0.37, "kinetic_energy": "65% on O, 24% on Sr and 10% on Al"}, {"frequency_cm-1": 183, "part_pm_per_V": -0.25, "kinetic_energy": "57% on O and 34% on Sr"}, {"frequency_cm-1": 179, "part_pm_per_V": 0.22, "kinetic_energy": "64% on O and 24% on Sr"}]}, "r_pm_per_V": {"r41": 0.19}, "electrons_parts_pm_per_V": {"r41": 0.0}, "ions_parts_pm_per_V": {"r41": 0.19}, "refractive_indices_for_light_polarised": {"across c": 1.799, "along c": 1.787}}, "structure": {"cell": {"a": 6.794, "c": 11.163}, "sites": [["Ba", "1a", 0, 0, 0], ["Sr", "1b", 0, 0, 0.5], ["Sr", "1c", 0.5, 0.5, 0], ["Sr", "1d", 0.5, 0.5, 0.5], ["Sr", "8p", 0.1689, 0.3327, 0.2513], ["Al", "2e", 0.5, 0, 0], ["Al", "2f", 0.5, 0, 0.5], ["O", "8p", 0.1423, 0.3586, 0.6015], ["O", "8p", 0.1447, 0.3625, 0.8972], ["F", "2g", 0, 0, 0.2566], ["F", "2h", 0.5, 0.5, 0.2535]], "relaxed_in": "r²SCAN", "starting_structure": "a calculated one from the Materials Project"}, "ground_state": {"method": "r²SCAN", "program": "dft", "energy_above_hull_meV_per_atom": 1, "magnetic_order": "none"}, "notes_on_the_results": {"notes": ["The electrons' response keeps r²SCAN's own gap, which is about 5.1 eV on its k-mesh, though a mesh can miss the band edges. The cell is clamped, as above its acoustic resonances, so the part that a piezoelectric strain adds is left out.", "An assumed error of 0.06 eV/Å² in the force constants could change the largest r by about 0.03 pm/V.", "The product n³r is largest for about the same light and field as r.", "The ratio of n³r to the clamped permittivity along the field is largest for about the same light and field as r."]}, "run_times": {"this_property": ["r²SCAN DFPT Raman tensors and χ⁽²⁾ with their ground state (36 atoms, 18 k-points, further k-points of its own for the field's response): 63 s on 16 vCPUs (AMD EPYC).", "r²SCAN DFPT Γ-point phonons, permittivity and Born charges with their ground state (36 atoms, 16 k-points, further k-points of its own for the field's response): 69 s on 16 vCPUs (AMD EPYC).", "Together these used 35 vCPU-minutes."]}}